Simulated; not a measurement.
{"formula": "TlIn2UBr8", "space_group": "P2/m", "property": "band gap", "method": {"name": "HSE06, without phonons or spin–orbit coupling", "program": "dft", "known_error": "In our tests HSE06 and r²SCAN disagreed on which magnets are half-metals, as on Co₂MnSi and Co₂FeSi, and we have no test of one spin's gap against measurement."}, "notes": ["HSE06 exaggerates a metal's splitting of the spins, and can make a half-metal of one that really has no such gap, or no moments.", "The calculation keeps the crystal's symmetry, so it could miss a gap that needs orbitals or charges to order, or atoms to pair.", "The remaining notes are on the crystal's structure and ground state.", "A partly filled 5f shell has several states in r²SCAN, and a calculation can end in one that is up to 0.1 eV per atom above the lowest, with another gap and another ranking of the magnetic orders.", "The ground state's moments on uranium are the spins alone, without the orbital moments that spin–orbit coupling brings. The real moments on uranium, and their order, may be quite different, or they may vanish.", "r²SCAN+rVV10 can give a metal moments that are too large, or that the real one lacks, and can choose the wrong order."], "caution": "The crystal's structure or ground state is in some doubt; see the notes after the results.", "values": {"band_gap_eV": 0.0, "gap_of_one_spin_eV": 2.32}, "structure": {"cell": {"a": 6.701, "b": 9.163, "c": 7.099, "beta": 89.27}, "sites": [["Tl", "1a", 0, 0, 0], ["In", "2l", 0.5, 0.2426, 0.5], ["U", "1b", 0, 0.5, 0], ["Br", "2m", 0.2725, 0, 0.3679], ["Br", "2n", 0.2264, 0.5, 0.3262], ["Br", "4o", 0.2552, 0.2835, 0.8616]], "relaxed_in": "r²SCAN+rVV10", "starting_structure": "a calculated one from the Alexandria database"}, "ground_state": {"method": "r²SCAN+rVV10", "program": "dft", "energy_above_hull_meV_per_atom": 139, "band_gap_eV": 0.0, "band_gap_with_spin_orbit_eV": 0.0, "magnetic_order": "ferromagnetic", "kind_of_order_is_decided_in_this_method": false}, "notes_on_the_results": {"notes": ["It is a half-metal in HSE06: the minority spin has a gap of 2.32 eV, with the Fermi level about 0.1 eV above the gap's lower edge.", "In r²SCAN+rVV10 it isn't a half-metal.", "The remaining notes are on the crystal's structure and ground state.", "The crystal's strongest bonds, judged by their lengths, formed layers before its relaxation, and now form a three-dimensional network.", "The magnetic order is undecided, since the states that were compared may fill their orbitals differently.", "r²SCAN puts the filled 5f levels of uranium too high and the empty ones too low, which can close a gap, and then makes its magnetic order unreliable. Such salts are usually insulators, so the real crystal may well have a gap."]}, "run_times": {"this_property": ["HSE06 single point with band energies, 2 runs (12 atoms, 32 k-points, bands at 5 k-points, spin-polarised): 12 to 18 min each on 32 vCPUs (Intel Xeon).", "PBEsol+U single point, 2 runs (12 atoms, 8 k-points, spin-polarised): 11 to 16 s each on 4 vCPUs (Intel Xeon).", "PBEsol+U search for the lowest filling of the orbitals (12 atoms, 8 k-points, spin-polarised, light settings): 1.9 min on 4 vCPUs (Intel Xeon).", "HSE06 single point with band energies, with its SCF unconverged (12 atoms, 32 k-points, bands at 5 k-points, spin-polarised): 1.8 min on 32 vCPUs (Intel Xeon).", "Together these used 17 vCPU-hours."]}}